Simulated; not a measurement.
{"formula": "MgHg3S4", "space_group": "P-43m", "property": "point defect", "of": {"defect": "Mg vacancy"}, "method": {"name": "HSE06 supercell at one k-point, with the atoms held where r²SCAN+rVV10 left them after a search in PBEsol, and corrected for its size", "program": "VASP 6.6.1, with our DFT code for the band gap and the permittivities, and pydefect 0.10.1 for the correction"}, "notes": ["Charges from +4 to −2 were calculated, in a supercell of 48 atoms whose images lie 10.1 Å apart. There, at one mean-value k-point, away from Γ, VASP relaxed 35 defect structures with PBEsol, and then, with r²SCAN+rVV10, the best at each charge that the defect held. A relaxation stops, often at its first step in the second functional, once it is predicted to gain under 4 meV more in the first or 8 meV in the second, and that gain is counted. One that runs out of steps may have up to 50 meV left. The size correction (after Kumagai and Oba) uses a static permittivity of 16.6.", "Only the nearest neighbours are listed, so longer bonds may be left out.", "The remaining notes are on the crystal's structure and ground state.", "Without spin–orbit coupling, a narrow gap in r²SCAN+rVV10 of a compound of Sb, Te, Hg or Tl can be too wide as well as too narrow."], "structure": {"cell": {"a": 5.83}, "sites": [["Mg", "1a", 0, 0, 0], ["Hg", "3c", 0, 0.5, 0.5], ["S", "4e", 0.2422, 0.2422, 0.2422]], "relaxed_in": "r²SCAN+rVV10", "starting_structure": "a calculated one from the Alexandria database"}, "values": {"host_band_gap_eV": 1.37, "stable_charges": [4, 2, 0, -2], "transition_levels": [{"charges": "+4/+2", "above_valence_band_eV": 0.71, "below_conduction_band_eV": 0.66}, {"charges": "+2/0", "above_valence_band_eV": 0.88, "below_conduction_band_eV": 0.48}, {"charges": "0/-2", "above_valence_band_eV": 0.95, "below_conduction_band_eV": 0.41}]}, "ground_state": {"method": "r²SCAN+rVV10", "program": "our DFT code", "energy_above_hull_meV_per_atom": 54, "magnetic_order": "none"}, "notes_on_the_results": {"notes": ["VASP then ran HSE06 on seven of the defect's structures and on the perfect cell, with the atoms held. Those are the states that were stable in r²SCAN or might become so, and the hybrid hasn't tested any other charge. The valence-band top is the perfect cell's highest level, moved by r²SCAN's step from its k-point to the true top, and the gap of 1.4 eV is HSE06's by our DFT code. These values leave out spin–orbit coupling, which narrows the ground state's gap by 0.03 eV.", "As the Fermi level rises through the gap, the defect's charge goes from +4 to +2, then 0, then −2. (+4/+2) lies 0.71 eV above the valence-band top and 0.66 eV below the conduction-band bottom. It takes more than one electron at once (negative U), and there the charge +3 lies 0.34 eV higher. (+2/0) lies 0.88 eV above the valence-band top and 0.48 eV below the conduction-band bottom. It takes more than one electron at once (negative U), and there the charge +1 lies 0.41 eV higher. (0/−2) lies 0.95 eV above the valence-band top and 0.41 eV below the conduction-band bottom. It takes more than one electron at once (negative U), and there the charge −1 lies 0.61 eV higher.", "Counting from the valence-band top, the study from r²SCAN+rVV10's energies, in the same gap, has (+4/+2) at 0.49 eV; (+2/0) at 0.75 eV; (0/−2) at 0.81 eV.", "At a charge of −2, its 4 nearest S (at first 2.45 Å away) move about 0.2 Å inwards. At a charge of 0, one S atom nearby moves 1.0 Å towards the site, and then has 1 S at 2.07 Å, while one other S atom moves 1.0 Å towards the site. At a charge of +2, one S atom nearby moves 2.2 Å, into the empty site, and then has 2 S at 2.05 to 2.09 Å. At a charge of +4, one S atom nearby moves 2.1 Å, into the empty site, and then has 2 S at 1.98 to 2.12 Å, while one other S atom moves 2.1 Å towards the site, and 4 atoms have between them formed 3 S–S bonds of 1.98 to 2.12 Å.", "At a charge of 0 or above, the vacancy's holes can bond the anions around it in many ways. So further starting structures brought those anions together, or moved one towards the empty site. The most promising new structures, if any, were also relaxed in r²SCAN+rVV10, and count where it finds them clearly lower. A still lower one isn't ruled out. Not every starting structure settled in the search for a distortion that traps an electron at a charge of +2, so a lower state at a charge of +1 may have been missed."], "on_the_method": {"known_error": "This sort of defect wasn't checked systematically, but donors' levels deeper than 0.1 eV were 0.3 eV from measured ones on average, and anion vacancies' 0.5 eV."}}, "run_times": {"this_property": ["Our DFT code, r²SCAN single point, 2 runs (8 atoms): 7 s (54 k-points) and 13 s (256 k-points) on 4 vCPUs (Intel Xeon).", "Our DFT code, r²SCAN single point with band energies, 2 runs (8 atoms, 108 k-points): 5 s (bands at 3 k-points) and 9 s (bands at 51 k-points) on 4 vCPUs.", "Our DFT code, HSE06 single point (8 atoms, 5×5×5 k-mesh): 22 s on 16 vCPUs (AMD EPYC).", "Our DFT code, r²SCAN single point with band energies (8 atoms, 5×5×5 k-mesh, bands at 4 k-points): 6 s on 4 vCPUs (AMD EPYC).", "Our DFT code, r²SCAN DFPT Γ-point phonons, permittivity and Born charges with their ground state (8 atoms, 108 k-points, 9×9×9 k-mesh for the density and further k-points of its own for the field's response): 50 s on 16 vCPUs (AMD EPYC).", "pydefect, finite-size charge corrections, 48 runs: 2 to 3 s each on 4 vCPUs, summing to 1.9 min.", "Its runs, timed or not, include those on the perfect crystal, and the semilocal search for the defect's structures."]}}